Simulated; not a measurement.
{"reaction": "[As(C₆H₄O₂)(OH)₄]⁻ + 2 e⁻ ⇌ [AsO₂(C₆H₄O₂)]³⁻ + 2 H₂O", "what": "Reduction of As(V) with 1 × catecholate, at a net charge of −1, to As(III), with no proton", "ligand": {"name": "catecholate", "as_a_neutral_molecule": "C₆H₆O₂", "SMILES_without_its_movable_protons,_and_with_its_donors_numbered": "[O-:1]c1ccccc1[O-:2]"}, "about": "An equilibrium in water at 25 °C and infinite dilution, of the sort that decides what wet etches, cleans and polishes dissolve and keep in solution. A complex here has one central atom, and is given in its lowest form found, with whatever number of bound waters that has. Ions and ligands are crossed to fill series, so many of these species would really precipitate, polymerise or react further, or form too slowly to be seen, and none of that is considered.", "series": ["Reduction of M(V) with 1 × catecholate, at a net charge of −1, to M(III), with no proton", "Reduction of As(V) with 1 × L, at a net charge of −1, to As(III), with no proton", "Reduction of As(V) with n × catecholate, at a net charge of −1, to As(III), with no proton", "Reduction of As(V) with 1 × catecholate, at a net charge of q, to As(III), with no proton"], "method": {"solvent": "There are two models of the water, both inside a continuum. The fuller one gives each solute 12 explicit outer waters, beyond any that are bound to its centre. The other has no outer waters. The continuum has no hydrogen bonds, and hydrates small or highly charged ions too weakly, so without outer waters a reaction that neutralises charge is often too favourable by many powers of ten.", "structures": "The learned potential OrbMol-v2, with a cheap continuum and corrections from DFT, searched the number of bound waters, the donors, the protons' places, the shape and the conformation. The lowest forms were then relaxed in B3LYP-D4 by PySCF, in C-PCM water with SMD's radii, with def2-SVP on H to F, def2-TZVP on heavier atoms (less the main groups' f functions), and diffuse functions on N, chalcogens and halogens. They were ranked by their free energy in ωB97M-V, the main method, less 8 kJ/mol for each bound water, which is our estimate of its gain from outer waters. The lowest was given outer waters, as were any close second and any likely form with one or two more bound waters, which may last only among outer ones. The lowest of those was then taken, by that method and the potential's vibrations, or by DFT's own where those were in doubt. It's used in every method. The model with no outer waters uses the form from which that cluster was begun, which needn't be its own lowest. Except under its clusters, a species is described below as it is with no outer waters.", "outer_waters": "The learned potential searched about 250 arrangements of the outer waters on that form, and B3LYP-D4 relaxed the whole of the likeliest cluster in which the solute keeps its protons and ligands. Its vibrations are from one-sided differences of DFT's forces, less the potential's estimate of their anharmonic error. A solute X has the chemical potential of X(H₂O)₁₂, less that of (H₂O)₁₂ at a twelfth of the liquid's concentration. One minimum so stands for the liquid's many arrangements. Bound waters may come off as it relaxes, which leaves more than 12 outer ones, and those further ones are subtracted at water's own chemical potential. The solute's conformation isn't searched again among the waters, so it may keep an inner hydrogen bond that they would really open. A free ligand, or an ion with only water's ligands, usually has the mean of two or three independent searches. Any CCSD(T) value with outer waters is ωB97M-V's, plus what CCSD(T) changes in the reaction without them, in which each proton is for this counted as H₃O⁺ less H₂O. There is none if a species has another form among the waters.", "free_energies": "All methods share the terms for nuclear motion: a rigid rotor with B3LYP-D4's unscaled harmonic vibrations, from differences of its forces, with Grimme's free-rotor entropy for modes under about 100 cm⁻¹. Small imaginary wavenumbers, which waters' nearly free turns often give, count as real. The terms include the spin's multiplicity and the symmetry number, which for a complex and its clusters is that of its donors on the nearest ideal polyhedron, halved if it's chiral and its ligand isn't. A linear complex has the whole molecule's, if that is larger. Other forms, conformers and orbital degeneracy aren't counted. Solutes are at 1 mol/L, and water is the pure liquid.", "energies": "Final energies are single points by PySCF, in the def2-TZVPD basis with density fitting, in SMD's continuum of water at 25 °C, with SMD18's radii for Br and I and at least 2 Å for each metal. Elements past Kr have def2's scalar-relativistic core potentials, and there is no other relativity, no spin–orbit coupling and no counterpoise correction. The second continuum is C-PCM, with 1.2 times the van der Waals radii (1.32 Å for H, and at least 2.4 Å for metals) and no surface tensions. The values in a vacuum are on the same structures. There most ions with two or more negative charges don't bind their last electrons, which only the basis holds in.", "water": "With outer waters, a water molecule's chemical potential is the step from (H₂O)₁₂ to (H₂O)₁₃, by the means of about 16 searches of each. Without them, it's that of one molecule in the continuum, at 55.34 mol/L.", "protons": "With outer waters, the proton's chemical potential is calculated, as the step from (H₂O)₁₂ to H⁺(H₂O)₁₂. Without them it isn't calculated: its hydration free energy is −1112.5 kJ/mol, which Tissandier and colleagues derived from measurements (as given by Kelly, Cramer and Truhlar, J. Phys. Chem. B 111, 408).", "electrons": "The electron is at the standard hydrogen electrode, with H₂ gas at 1 bar calculated in the same method.", "properties": "Charges, spins and Wiberg's bond orders are of ωB97M-V's orbitals in SMD, in intrinsic atomic orbitals that are built on the free atoms' Hartree–Fock orbitals. The frontier levels are that calculation's too, where the lowest empty one is often a diffuse state, and the dipole is about the centre of mass.", "tests": "Of 464 species that were searched again with twice the starts, 13 came out over 14 kJ/mol lower with outer waters, which is 2.5 powers of ten in a constant, and 13 as much higher. The largest fall was 25 kJ/mol. Of 925 searches of outer waters on ions that had several, 1 ended over 25 kJ/mol above their middle one, or the lower of two. Such a stray is left out, but wouldn't be noticed in a complex with a ligand, which nearly always has only one. In 189 reactions with no outer waters, ωB97M-V/def2-QZVPPD was 2.9 kJ/mol from the main method on average (4.2% of their free energies' mean size). In 189 reactions with no outer waters, ωB97M-V by Psi4 was 0.9 kJ/mol from the main method on average (1.3% of their free energies' mean size).", "runs": "The runs below include those on rival forms, whose warnings needn't apply to the forms that are used."}, "results": [{"model": "with 12 outer waters", "equation": "[As(C₆H₄O₂)(OH)₄]⁻ + 2 e⁻ ⇌ [AsO₂(C₆H₄O₂)]³⁻ + 2 H₂O", "known_error": "Against 76 potentials that were measured, or follow from measured constants, ωB97M-V's values with 12 outer waters were 0.20 V off on average (34% of their mean size), with a mean error of +0.12. The other methods' average misses were: PBE0-D3(BJ) 0.19, r²SCAN-D4 0.31, CCSD(T) 0.08 (on 12). Between like-charged cases that differ only in the ion or the ligand, the 104 changes were off by 35% of their measured mean size, and 96% of the 83 of 0.2 V or more had the right sign. Within one oxidation state, the 46 changes were off by 14% of their measured mean size, and 100% of the 35 of 0.2 V or more had the right sign. The check of ωB97M-V, whose marks were 0.3 V, 50% and 85%, was passed. For the 4 with this ion, the mean error was −0.14. Too few have this case's charges or this ligand to give an error for those.", "scatter": "Independent searches of one solute's outer waters scatter by about 6 kJ/mol, which here is a standard deviation of about 0.04 in the value.", "standard potential against the hydrogen electrode, in V": {"ωB97M-V": -0.44, "PBE0-D3(BJ)": -0.27, "r²SCAN-D4": -0.38}, "agreement": "The 3 methods agree in sign, and span 0.17, or 39% of ωB97M-V's value. They share the structures and the model of the water, whose errors aren't in that spread."}, {"model": "with no outer waters", "equation": "[As(C₆H₄O₂)(OH)₄]⁻ + 2 e⁻ ⇌ [AsO₂(C₆H₄O₂)]³⁻ + 2 H₂O", "known_error": "Against 76 potentials that were measured, or follow from measured constants, ωB97M-V's values with no outer waters were 0.47 V off on average (83% of their mean size), with a mean error of +0.43. The other methods' average misses were: PBE0-D3(BJ) 0.36, r²SCAN-D4 0.27, LC-ωPBE-D3(BJ) 0.44, CCSD(T) 0.29 (on 12). Between like-charged cases that differ only in the ion or the ligand, the 104 changes were off by 29% of their measured mean size, and 99% of the 83 of 0.2 V or more had the right sign. Within one oxidation state, the 46 changes were off by 18% of their measured mean size, and 100% of the 35 of 0.2 V or more had the right sign. The check of ωB97M-V, whose marks were 0.3 V, 50% and 85%, was missed. For the 4 with this ion, the mean error was −0.11. Too few have this case's charges or this ligand to give an error for those.", "standard potential against the hydrogen electrode, in V": {"ωB97M-V": -0.79, "PBE0-D3(BJ)": -0.93, "r²SCAN-D4": -0.97, "LC-ωPBE-D3(BJ)": -1.02}, "agreement": "The 4 methods agree in sign, and span 0.23, or 29% of ωB97M-V's value. They share the structures and the model of the water, whose errors aren't in that spread.", "in_another_continuum": {"ωB97M-V in C-PCM": -1.15}}], "free_energy's_parts_kJ_per_mol, with H₂ as the reductant": {"ωB97M-V energy in a vacuum": 4075.2, "ωB97M-V SMD solvation": -1579.0, "the protons' cited hydration": -2225.1, "B3LYP-D4 nuclear motion, with spin and symmetry": -118.1, "total with no outer waters": 153.0, "ωB97M-V change to the model with outer waters": -68.0, "total with 12 outer waters": 85.0}, "species": [{"species": "[As(C₆H₄O₂)(OH)₄]⁻", "spin": "singlet", "coordination_number": 6, "shape": "octahedral", "opposite_each_other": ["OH and OH", "OH and phenolic O of C₆H₄O₂", "OH and phenolic O of C₆H₄O₂"], "bonds_to_the_centre": [{"donor": "phenolic O of C₆H₄O₂", "B3LYP-D4_lengths_Å": [1.901, 1.917], "ωB97M-V_bond_orders": [0.53, 0.52]}, {"donor": "OH", "B3LYP-D4_lengths_Å": [1.817, 1.828, 1.84, 1.844], "ωB97M-V_bond_orders": [0.65, 0.64, 0.62, 0.62]}], "ωB97M-V_charges_e": {"As": 2.07, "C₆H₄O₂": -1.12, "OH, on average": -0.49}, "most_positive_proton": {"on": "O", "ωB97M-V_charge_e": 0.402, "B3LYP-D4_bond_length_Å": 0.97}, "ωB97M-V_levels_eV": {"highest filled": -7.838, "lowest empty": 0.714}, "ωB97M-V_dipole_D": 4.02, "ωB97M-V_SMD_solvation_energy_kJ_per_mol": -266.5, "B3LYP-D4_zero_point_energy_kJ_per_mol": 376.1, "symmetry_number": 2, "searched": {"relaxations by the learned potential": 176, "constitutions ranked by DFT": 16, "forms that DFT began to relax": 9}, "other_forms": [{"form": "[AsO₂(C₆H₅O₂)(OH)]⁻", "spin": "singlet", "shape": "tetrahedral", "donors": {"phenolic O of C₆H₅O₂": 1, "O": 2, "OH": 1}, "the_ligands'_movable_protons_are_on": {"phenolic O": 1}, "free_energy_above_it_with_no_outer_waters_kJ_per_mol": {"ωB97M-V": 13.8, "PBE0-D3(BJ)": 8.3, "r²SCAN-D4": 22.5, "LC-ωPBE-D3(BJ)": 10.9}}, {"form": "[AsO₂(C₆H₄O₂)]⁻", "spin": "singlet", "shape": "tetrahedral", "donors": {"phenolic O of C₆H₄O₂": 2, "O": 2}, "free_energy_above_it_with_no_outer_waters_kJ_per_mol": {"ωB97M-V": 13.2, "PBE0-D3(BJ)": 8.9, "r²SCAN-D4": 22.4, "LC-ωPBE-D3(BJ)": 9.5}}], "B3LYP-D4_harmonic_wavenumbers_cm⁻¹": "50 124 178 179 221 253 259 263 269 281 305 307 325 339 345 353 370 468 521 549 580 581 584 591 613 640 650 756 759 820 872 878 949 980 992 992 1008 1034 1038 1109 1146 1228 1281 1291 1380 1485 1514 1636 1643 3175 3184 3193 3198 3777 3781 3787 3788", "B3LYP-D4_atoms_Å": "As 0.000 0.000 0.000; O 1.171 -1.079 1.040; C 2.103 -1.695 0.281; C 3.059 -2.577 0.783; C 3.985 -3.158 -0.099; C 3.949 -2.858 -1.464; C 2.986 -1.971 -1.972; C 2.067 -1.392 -1.099; O 1.103 -0.523 -1.478; H 3.076 -2.802 1.852; H 4.737 -3.849 0.291; H 4.672 -3.313 -2.145; H 2.946 -1.727 -3.036; O -0.853 0.508 1.522; O -1.050 -1.503 -0.190; O 1.043 1.495 0.249; O -1.106 0.859 -1.175; H -0.828 1.787 -1.228; H -1.562 -0.132 1.686; H -1.736 -1.312 -0.849; H 1.711 1.512 -0.455", "its_clusters_with_outer_waters": [{"hydrogen_bonds_given_to_the_outer_waters": 4, "hydrogen_bonds_taken_from_them": 7, "ωB97M-V_charge_on_them_e": -0.22, "B3LYP-D4_bonds_to_the_centre_Å": {"phenolic O of C₆H₄O₂": [1.916, 1.916], "OH": [1.813, 1.827, 1.83, 1.835]}, "ωB97M-V_chemical_potential_less_that_with_no_outer_waters_kJ_per_mol": 3.6}], "the_first_cluster's_B3LYP-D4_atoms_Å": "As 0.000 0.000 0.000; O 1.402 -0.924 0.922; C 2.499 -1.074 0.146; C 3.673 -1.696 0.569; C 4.753 -1.798 -0.321; C 4.655 -1.284 -1.617; C 3.475 -0.656 -2.046; C 2.403 -0.552 -1.162; O 1.223 0.035 -1.474; H 3.734 -2.095 1.584; H 5.675 -2.286 0.007; H 5.499 -1.368 -2.306; H 3.383 -0.250 -3.055; O -1.000 -0.080 1.510; O -0.629 -1.623 -0.566; O 0.696 1.568 0.629; O -1.252 0.843 -1.043; H -1.349 1.802 -0.812; H -1.677 -0.783 1.429; H -0.597 -1.704 -1.551; H 0.853 2.231 -0.086; O -4.378 4.021 -1.003; H -4.684 3.315 -0.384; H -4.668 3.727 -1.880; O 1.859 -0.255 3.607; H 1.567 0.682 3.594; H 1.704 -0.547 2.683; O 0.884 3.619 -1.236; H -0.071 3.725 -1.032; H 0.911 3.127 -2.088; O -1.732 3.471 -0.357; H -2.624 3.720 -0.692; H -1.889 3.179 0.575; O -1.424 0.633 -3.730; H -2.323 0.848 -4.018; H -1.421 0.740 -2.744; O -2.924 -2.161 0.797; H -3.461 -1.497 0.316; H -2.116 -2.206 0.234; O -0.612 -1.967 -3.308; H -0.963 -1.093 -3.603; H -1.290 -2.610 -3.561; O -2.351 2.300 2.066; H -1.879 1.452 1.893; H -3.271 2.143 1.764; O -4.843 1.975 0.783; H -4.573 1.205 0.218; H -5.694 1.734 1.178; O -3.834 -0.003 -0.759; H -4.205 -0.135 -1.643; H -2.891 0.274 -0.900; O 0.921 2.382 3.197; H 0.821 2.137 2.242; H 1.640 3.031 3.214; O 1.087 1.933 -3.456; H 1.225 1.228 -2.783; H 0.203 1.708 -3.808"}, {"species": "[AsO₂(C₆H₄O₂)]³⁻", "spin": "singlet", "coordination_number": 3, "shape": "trigonal pyramidal", "bonds_to_the_centre": [{"donor": "phenolic O of C₆H₄O₂", "B3LYP-D4_lengths_Å": [2.021], "ωB97M-V_bond_orders": [0.47]}, {"donor": "O", "B3LYP-D4_lengths_Å": [1.731, 1.734], "ωB97M-V_bond_orders": [1.03, 1.03]}], "ωB97M-V_charges_e": {"As": 1.13, "C₆H₄O₂": -1.65, "O, on average": -1.24}, "ωB97M-V_levels_eV": {"highest filled": -6.753, "lowest empty": 1.422}, "ωB97M-V_dipole_D": 12.32, "ωB97M-V_SMD_solvation_energy_kJ_per_mol": -1783.9, "B3LYP-D4_zero_point_energy_kJ_per_mol": 235.5, "symmetry_number": 1, "searched": {"relaxations by the learned potential": 176, "constitutions ranked by DFT": 7, "forms that DFT began to relax": 9}, "B3LYP-D4_harmonic_wavenumbers_cm⁻¹": "17 54 62 153 195 226 263 326 370 389 490 502 574 590 597 682 736 753 764 780 862 873 935 973 1048 1105 1140 1207 1259 1318 1326 1461 1503 1589 1612 3140 3156 3161 3179", "B3LYP-D4_atoms_Å": "As 0.000 0.000 0.000; O -0.277 -2.449 2.722; C -0.887 -3.062 1.737; C -0.914 -4.479 1.620; C -1.566 -5.137 0.570; C -2.227 -4.404 -0.419; C -2.221 -3.002 -0.339; C -1.580 -2.324 0.706; O -1.604 -0.964 0.762; H -0.399 -5.060 2.393; H -1.555 -6.232 0.530; H -2.742 -4.907 -1.243; H -2.733 -2.403 -1.099; O -0.374 -0.205 -1.681; O -0.595 1.577 0.396", "its_clusters_with_outer_waters": [{"hydrogen_bonds_given_to_the_outer_waters": 0, "hydrogen_bonds_taken_from_them": 10, "ωB97M-V_charge_on_them_e": -1.06, "B3LYP-D4_bonds_to_the_centre_Å": {"phenolic O of C₆H₄O₂": [1.955], "O": [1.749, 1.751]}, "ωB97M-V_chemical_potential_less_that_with_no_outer_waters_kJ_per_mol": -96.6}], "the_first_cluster's_B3LYP-D4_atoms_Å": "As 0.000 0.000 0.000; O 0.090 -2.293 2.892; C -0.113 -3.132 1.880; C 0.310 -4.478 1.934; C 0.110 -5.357 0.863; C -0.522 -4.915 -0.303; C -0.950 -3.583 -0.382; C -0.761 -2.696 0.684; O -1.217 -1.410 0.595; H 0.806 -4.825 2.844; H 0.453 -6.393 0.945; H -0.681 -5.594 -1.144; H -1.447 -3.209 -1.282; O -0.970 0.524 -1.361; O -0.430 1.173 1.223; O -3.451 1.359 -0.882; H -3.243 2.024 -0.189; H -2.537 1.005 -1.103; O 1.794 1.622 2.650; H 2.140 0.704 2.708; H 0.963 1.511 2.100; O 0.412 1.291 5.061; H 0.970 1.572 4.298; H -0.293 0.766 4.601; O -0.973 -1.121 -3.424; H -0.958 -0.487 -2.640; H -0.931 -0.551 -4.205; O -3.899 -0.907 0.692; H -3.886 -0.089 0.143; H -2.943 -1.153 0.714; O -1.335 -0.088 3.457; H -0.882 -0.956 3.267; H -1.088 0.433 2.646; O -0.515 3.069 -2.010; H -1.017 3.572 -1.354; H -0.670 2.111 -1.756; O -2.365 2.925 1.173; H -1.977 3.768 0.896; H -1.598 2.263 1.164; O 2.440 -1.107 2.947; H 3.071 -1.622 2.424; H 1.556 -1.584 2.868; O 0.639 -3.068 5.363; H 0.395 -2.853 4.413; H 1.149 -2.274 5.640; O 2.549 -5.001 5.072; H 1.858 -4.300 5.201; H 2.984 -5.080 5.933; O 2.204 -0.738 5.710; H 2.484 -0.901 4.782; H 1.549 -0.006 5.608"}], "run_times": ["a search by a learned potential (OrbMol-v2, with a cheap continuum), with single points and forces by B3LYP-D4 in C-PCM water in PySCF, 2 runs (21 to 24 atoms): 445 to 561 s each on 8 vCPUs (AMD EPYC).", "relaxation of the likeliest forms by B3LYP-D4 in C-PCM water, in PySCF, 2 runs (18 to 24 atoms): 651 to 717 s each on 8 vCPUs (AMD EPYC).", "a search by a learned potential (OrbMol-v2, with a cheap continuum), with single points by B3LYP-D4 in C-PCM water in PySCF (3 atoms): 18 s on 8 vCPUs (AMD EPYC).", "relaxation of the likeliest forms by B3LYP-D4 in C-PCM water, in PySCF (3 atoms): 17 s on 4 vCPUs (AMD EPYC).", "vibrations by B3LYP-D4 in C-PCM water, in PySCF, 2 runs (2 to 3 atoms): 5 to 7 s each on 4 vCPUs (AMD EPYC).", "def2-TZVPD single points in PySCF, in four functionals in SMD water, and in ωB97M-V also in C-PCM and a vacuum, 6 runs (2 to 21 atoms): 5 to 648 s each on 4 vCPUs (AMD EPYC, Intel Xeon).", "def2-TZVPD single points in PySCF, in four functionals in SMD water, and in ωB97M-V also in C-PCM and a vacuum (24 atoms): 526 s on 8 vCPUs (AMD EPYC).", "vibrations by B3LYP-D4 in C-PCM water, in PySCF, 4 runs (15 to 21 atoms): 237 to 695 s each on 16 vCPUs (AMD EPYC, Intel Xeon).", "a search of outer waters by a learned potential (OrbMol-v2, with a cheap continuum), 2 runs (51 to 57 atoms): 668 to 979 s each on 32 vCPUs (AMD EPYC, Intel Xeon).", "relaxation with outer waters by B3LYP-D4 in C-PCM water, in PySCF, 2 runs (51 to 57 atoms): 987 to 1,070 s each on 16 vCPUs (AMD EPYC, Intel Xeon).", "vibrations with outer waters by B3LYP-D4 in C-PCM water, in PySCF, 5 runs (51 to 57 atoms): 1,528 to 3,429 s each on 32 vCPUs (AMD EPYC, Intel Xeon).", "def2-TZVPD single points in PySCF, in three functionals in SMD water, 2 runs (51 to 57 atoms): 775 to 778 s each on 32 vCPUs (AMD EPYC).", "a search for forms with more bound waters by a learned potential (OrbMol-v2, with a cheap continuum), with single points by B3LYP-D4 in C-PCM water in PySCF (18 atoms): 57 s on 8 vCPUs (AMD EPYC).", "relaxation by B3LYP-D4 in C-PCM water, in PySCF (2 atoms): 17 s on 4 vCPUs (AMD EPYC)."]}